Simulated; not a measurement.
{"formula": "Mn2FeSbO6", "space_group": "P2_1/c", "property": "phonon spectrum", "method": {"name": "harmonic phonons by finite displacements in r²SCAN+U", "program": "The DFT code for the forces and phonopy 4.13 for the interpolation, with our own scripts for the force constants and sums", "known_error": "In our tests of r²SCAN on magnetic insulators, mostly with a U, the highest optical frequency at Γ, without any longitudinal shift, was typically 1% from the measured one and at worst 35% (17 crystals), and the entropy, which lacks the spins' part, up to 22% too low (4)."}, "notes": ["The force constants are from frozen waves at 12 distinct wavevectors, on a superlattice that is at least 15 Å across.", "Its magnetic state has less symmetry than its space group, as has any distortion that comes with it, which can split modes, and where it makes two kinds of one named point, the softer is listed.", "The LO–TO splitting is from Born charges and ε∞ found by perturbation theory with PBEsol+U, on the crystal as relaxed in PBEsol+U, with a U of 3.5 eV on Fe and 3.9 eV on Mn, so the longitudinal modes and the highest frequency are less sure than the rest.", "The optical frequencies at Γ are without the shift of the longitudinal modes.", "The sums over the modes are given whether or not the crystal survives to each temperature, and leave out anharmonicity, thermal expansion and the spins' part.", "An instability between the calculated wavevectors could be missed, as could a weak one to a uniform strain.", "The Debye temperature is that of a Debye spectrum with the same mean frequency, and can lie far from the usual one, which rests on the sound waves.", "The dispersion's lines are in the reciprocal axes of the conventional cell, and run from Γ up to the wave that doubles the primitive cell. A point with * is interpolated, which is least sure for the lowest branches, and can make a real mode imaginary. At ζ = 0 the longitudinal modes have their shift for that direction. The moments make some equivalent directions unlike. Each line is only one of those, and its indices don't say which.", "Wavevectors q are in the reciprocal axes of the conventional cell.", "The values leave out spin–orbit coupling.", "The remaining notes are on the crystal's structure and ground state.", "A real form can lie above another if it is made at high pressure or temperature. DFT can also misrank two forms, as r²SCAN puts rutile above anatase, and hcp Co above bcc.", "In our tests on oxides, the gap in r²SCAN with a U missed measured ones by 0.5 eV on average, and was about as often too wide as too narrow.", "r²SCAN+U can choose the wrong magnetic order, or give one to a crystal that really has none."], "caution": "The crystal's structure or ground state is in some doubt; see the notes after the results.", "values": {"has_imaginary_modes": false, "highest_frequency_cm-1": 717, "optical_frequencies_at_gamma_cm-1": [45, 94, 123, 127, 132, 134, 151, 155, 158, 162, 169, 175, 184, 195, 199, 206, 210, 211, 217, 245, 255, 264, 267, 269, 271, 285, 297, 311, 316, 324, 332, 336, 379, 381, 392, 400, 416, 427, 441, 443, 459, 466, 468, 486, 520, 521, 544, 554, 567, 584, 596, 607, 630, 642, 646, 706, 709], "highest_longitudinal_frequency_at_gamma_cm-1": 712, "frequencies_at_zone_boundary_cm-1": {"q = (1/2, 1/2, 1/2)": [71, 75, 103, 103, 121, 125, 127, 130, 137, 138, 145, 146, 162, 165, 178, 179, 199, 201, 218, 218, 222, 224, 233, 233, 242, 245, 274, 277, 318, 320, 320, 321, 329, 333, 378, 379, 391, 392, 420, 423, 427, 429, 447, 449, 476, 477, 513, 515, 539, 547, 571, 581, 600, 603, 617, 625, 682, 684, 686, 693], "q = (0, 0, 1/2)": [75, 75, 76, 76, 107, 109, 130, 130, 135, 136, 149, 152, 174, 176, 181, 184, 195, 195, 215, 220, 227, 227, 231, 233, 264, 266, 280, 284, 288, 293, 317, 318, 327, 328, 359, 362, 400, 402, 410, 412, 441, 442, 459, 462, 478, 480, 513, 515, 538, 540, 544, 552, 598, 603, 632, 639, 659, 661, 708, 711], "q = (0, 1/2, 0)": [75, 78, 92, 93, 115, 118, 118, 119, 139, 139, 157, 158, 167, 168, 185, 188, 202, 206, 210, 211, 231, 231, 252, 256, 259, 259, 285, 286, 292, 293, 316, 316, 338, 340, 355, 358, 402, 405, 418, 421, 427, 428, 449, 450, 478, 479, 503, 505, 539, 547, 570, 570, 578, 583, 612, 621, 693, 696, 714, 715], "q = (1/2, 0, 0)": [86, 86, 100, 103, 105, 115, 122, 132, 134, 140, 141, 154, 167, 171, 175, 179, 202, 215, 215, 234, 234, 237, 237, 247, 247, 263, 266, 274, 279, 289, 301, 305, 346, 349, 355, 372, 393, 406, 409, 412, 420, 425, 442, 443, 495, 502, 504, 515, 536, 542, 556, 568, 575, 582, 596, 608, 701, 706, 712, 714], "q = (0, 1/2, 1/2)": [89, 90, 99, 100, 109, 109, 120, 122, 137, 138, 140, 142, 188, 190, 194, 196, 208, 210, 221, 222, 228, 229, 252, 255, 267, 270, 272, 273, 284, 288, 306, 308, 332, 336, 369, 369, 408, 409, 411, 415, 423, 426, 448, 450, 485, 485, 499, 500, 528, 539, 568, 576, 577, 584, 610, 619, 699, 704, 711, 712], "q = (1/2, 0, 1/2)": [92, 94, 98, 98, 102, 105, 116, 118, 129, 130, 139, 140, 186, 187, 193, 195, 202, 204, 204, 206, 231, 234, 243, 244, 254, 257, 268, 269, 296, 296, 301, 305, 350, 352, 355, 356, 393, 397, 410, 410, 425, 426, 443, 444, 496, 496, 511, 511, 547, 550, 553, 564, 575, 584, 598, 605, 698, 701, 715, 715], "q = (1/2, 1/2, 0)": [104, 105, 108, 109, 115, 118, 119, 120, 145, 147, 154, 155, 165, 166, 168, 169, 189, 189, 200, 200, 228, 228, 236, 236, 269, 271, 284, 286, 315, 316, 324, 325, 328, 330, 367, 368, 391, 391, 412, 416, 432, 435, 442, 445, 490, 491, 506, 507, 538, 549, 566, 572, 601, 607, 610, 621, 687, 688, 690, 696]}, "dispersion_cm-1": {"(ζ, 0, 0)": {"ζ = 0": [0, 0, 0, 71, 94, 123, 127, 132, 135, 151, 155, 161, 162, 169, 175, 193, 195, 199, 206, 210, 216, 217, 255, 264, 265, 269, 271, 284, 291, 300, 311, 316, 324, 332, 336, 379, 390, 400, 409, 416, 441, 443, 459, 466, 468, 486, 515, 520, 521, 545, 554, 568, 586, 601, 608, 631, 642, 702, 705, 709], "ζ = 1/4*": [63, 65, 84, 94, 109, 120, 123, 130, 135, 140, 145, 157, 159, 169, 178, 182, 189, 190, 214, 217, 219, 243, 248, 253, 259, 264, 279, 282, 291, 294, 304, 318, 330, 337, 345, 382, 390, 397, 405, 417, 430, 433, 449, 454, 485, 487, 515, 517, 531, 546, 560, 564, 583, 593, 601, 607, 681, 706, 708, 711], "ζ = 1/2": [86, 86, 100, 103, 105, 115, 122, 132, 134, 140, 141, 154, 167, 171, 175, 179, 202, 215, 215, 234, 234, 237, 237, 247, 247, 263, 266, 274, 279, 289, 301, 305, 346, 349, 355, 372, 393, 406, 409, 412, 420, 425, 442, 443, 495, 502, 504, 515, 536, 542, 556, 568, 575, 582, 596, 608, 701, 706, 712, 714]}, "(0, ζ, 0)": {"ζ = 0": [0, 0, 0, 45, 98, 127, 127, 132, 134, 153, 155, 158, 162, 169, 175, 184, 197, 200, 206, 210, 211, 219, 245, 255, 264, 267, 269, 275, 297, 301, 311, 324, 327, 332, 373, 381, 392, 400, 416, 420, 427, 443, 459, 462, 466, 469, 486, 521, 525, 545, 554, 569, 584, 597, 629, 642, 645, 705, 708, 709], "ζ = 1/4*": [53, 55, 96, 98, 110, 113, 121, 124, 132, 133, 146, 157, 160, 171, 173, 187, 189, 200, 204, 208, 230, 232, 248, 251, 258, 274, 287, 289, 293, 300, 311, 314, 327, 336, 364, 372, 395, 403, 407, 426, 428, 441, 452, 458, 470, 474, 496, 512, 532, 554, 563, 569, 571, 585, 621, 635, 669, 704, 710, 713], "ζ = 1/2": [75, 78, 92, 93, 115, 118, 118, 119, 139, 139, 157, 158, 167, 168, 185, 188, 202, 206, 210, 211, 231, 231, 252, 256, 259, 259, 285, 286, 292, 293, 316, 316, 338, 340, 355, 358, 402, 405, 418, 421, 427, 428, 449, 450, 478, 479, 503, 505, 539, 547, 570, 570, 578, 583, 612, 621, 693, 696, 714, 715]}, "(0, 0, ζ)": {"ζ = 0": [0, 0, 0, 94, 104, 123, 127, 132, 136, 151, 155, 162, 168, 169, 175, 185, 195, 200, 206, 210, 217, 243, 255, 264, 266, 269, 270, 271, 285, 301, 311, 316, 324, 332, 336, 380, 381, 400, 416, 427, 441, 443, 459, 466, 468, 486, 491, 519, 521, 545, 554, 569, 594, 607, 630, 642, 644, 659, 705, 709], "ζ = 1/4*": [40, 41, 73, 92, 99, 116, 118, 128, 142, 143, 154, 165, 171, 174, 179, 182, 191, 201, 207, 212, 216, 235, 246, 254, 264, 267, 275, 276, 287, 304, 306, 319, 326, 329, 344, 375, 387, 402, 412, 423, 441, 441, 459, 465, 472, 484, 500, 520, 526, 543, 552, 559, 596, 605, 631, 642, 651, 661, 707, 710], "ζ = 1/2": [75, 75, 76, 76, 107, 109, 130, 130, 135, 136, 149, 152, 174, 176, 181, 184, 195, 195, 215, 220, 227, 227, 231, 233, 264, 266, 280, 284, 288, 293, 317, 318, 327, 328, 359, 362, 400, 402, 410, 412, 441, 442, 459, 462, 478, 480, 513, 515, 538, 540, 544, 552, 598, 603, 632, 639, 659, 661, 708, 711]}}, "density_of_states": {"bin_width_cm-1": 40, "percent_of_modes": [0, 1, 9, 10, 9, 8, 8, 8, 5, 5, 7, 5, 6, 4, 6, 3, 0, 6]}, "mean_frequency_cm-1": 339, "mean_frequency_by_element_cm-1": {"Mn": 181, "Fe": 240, "Sb": 240, "O": 425}, "debye_temperature_of_the_mean_frequency_K": 651, "widest_gap_cm-1": 0, "zero_point_energy_meV_per_atom": 63.1, "vibrational_free_energy_meV_per_atom": {"50 K": 63, "100 K": 62, "200 K": 52, "298 K": 36, "600 K": -53, "1000 K": -225}, "vibrational_entropy_J_per_K_mol_atoms": {"50 K": 1.1, "100 K": 4.7, "200 K": 12.9, "298 K": 19.9, "600 K": 35.1, "1000 K": 47.3}, "isochoric_heat_capacity_J_per_K_mol_atoms": {"50 K": 2.8, "100 K": 8.1, "200 K": 15.7, "298 K": 19.5, "600 K": 23.3, "1000 K": 24.3}, "isochoric_specific_heat_at_298_K_J_per_g_K": 0.509, "mean_on_site_force_constant_N_per_m": {"Mn": 131, "Fe": 221, "Sb": 565, "O": 197}, "rms_displacement_along_one_axis_at_298_K_Å": {"Mn": 0.085, "Fe": 0.066, "Sb": 0.054, "O": 0.084}, "rms_displacement_along_one_axis_at_0_K_Å": {"Mn": 0.045, "Fe": 0.039, "Sb": 0.028, "O": 0.057}, "rms_displacement_by_axis_at_298_K_Å": {"Mn": {"a": 0.083, "b": 0.078, "c": 0.09}, "Fe": {"a": 0.065, "b": 0.062, "c": 0.065}, "Sb": {"a": 0.055, "b": 0.054, "c": 0.056}, "O": {"a": 0.081, "b": 0.083, "c": 0.086}}}, "structure": {"cell": {"a": 5.24, "b": 5.396, "c": 9.255, "beta": 124.11}, "sites": [["Mn", "4e", 0.2337, 0.0491, 0.7464], ["Fe", "2a", 0, 0, 0], ["Sb", "2d", 0.5, 0, 0.5], ["O", "4e", 0.128, 0.19, 0.4398], ["O", "4e", 0.2478, 0.6946, 0.4322], ["O", "4e", 0.3766, 0.0581, 0.2552]], "relaxed_in": "r²SCAN+U (U = 1.7 eV on Mn and 2.5 eV on Fe)", "starting_structure": "a calculated one from the Materials Project"}, "ground_state": {"method": "r²SCAN+U", "program": "dft", "energy_above_hull_meV_per_atom": 40, "magnetic_order": "antiferromagnetic"}, "notes_on_the_results": {"notes": ["The zone's boundary is listed only where a wave doubles the cell. The softest mode there has 53% of its kinetic energy on Mn, 25% on O and 19% on Sb. Mn moves furthest.", "The spectrum has no gap wider than 6 cm⁻¹.", "The forces are those of its calculated antiferromagnetic order at 0 K.", "The remaining notes are on the crystal's structure and ground state.", "The crystal lies 40 meV per atom above another structure of this formula, one from the Materials Project in space group R3.", "In rougher runs, whose k-points may differ, another magnetic order lies only 2.6 meV per Mn or Fe atom above the one that is given, and has a gap in r²SCAN+U that is about 0.3 eV narrower."]}, "run_times": {"this_property": ["r²SCAN+U single point, 289 runs (spin-polarised): from 36 s to 5.5 min (both of those: 40 atoms, 4×4×4 k-mesh) on 16 vCPUs (AMD EPYC), summing to 7.4 h.", "r²SCAN+U single point, 122 runs (80 atoms, 32 k-points, spin-polarised): 83 s to 6.7 min each on 16 vCPUs, summing to 6.9 h.", "PBEsol+U single point, 2 runs (40 atoms, spin-polarised): 15 s (3×3×3 k-mesh) and 67 s (96 k-points) on 16 vCPUs (AMD EPYC).", "PBEsol+U relaxation (40 atoms, 3×3×3 k-mesh, spin-polarised, 5 steps): 26 s on 16 vCPUs (AMD EPYC).", "PBEsol+U single point with band energies, 2 runs (40 atoms, 96 k-points, spin-polarised): 47 s (bands at 14 k-points) and 98 s (bands at 68 k-points) on 16 vCPUs (AMD EPYC).", "PBEsol+U DFPT permittivity and Born charges with their ground state (40 atoms, 36 k-points, 96-point k-mesh for the field's response in a reduced basis, spin-polarised): 15 min on 32 vCPUs (AMD EPYC).", "phonopy, phonon spectrum and thermal properties from given force constants (20 atoms): 10 s on 4 vCPUs (AMD EPYC).", "phonopy, phonon density of states from given force constants (20 atoms): 5 s on 4 vCPUs (AMD EPYC).", "phonopy, phonon dispersion from given force constants (20 atoms): 2 s on 4 vCPUs (AMD EPYC).", "Together these used 238 vCPU-hours."]}}